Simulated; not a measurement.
{"formula": "La2Pt4Ga3Ge", "space_group": "P-4m2", "property": "relaxed structure and formation energy", "method": {"name": "r²SCAN", "program": "our DFT code", "known_error": "On alloys and other crystals with few anions or none in our tests, it missed measured formation enthalpies by 0.05 eV per atom and volumes by 1.5% on average. Its competing phases and elements may have used any of our builds. Put on one zero, their energies agreed within 0.13 meV per atom in nine of ten, but about one magnetic run in fifty ended in another state."}, "notes": ["A learned potential took the relaxation's first steps, and DFT finished it. No distortion of lower symmetry was looked for, except any that an order of spins or orbitals brings, so the crystal may be unstable against one.", "The values with spin–orbit coupling rest on a further run, with no atom moved. All the others leave it out. In our tests on six compounds, our DFT code and VASP differed by 0.01 eV per atom on average in the coupling's effect on the formation energy.", "The hull is built from a list of measured and predicted phases of these elements, in the same method. Most of those were relaxed by a learned potential and then loosely by DFT, which in a few left the potential's cell as it was.", "In our tests the cohesive energies of 22 transition metals missed by 0.4 eV per atom on average, and a compound carries its elements' errors in proportion.", "The states at the Fermi level are averaged over about 0.1 eV.", "A label such as Pt1 counts that element's sites, in the structure's order.", "The formation energy is relative to double hcp La, fcc Pt, α-Ga and diamond Ge.", "Our list of phases has no other structure of this formula, so none was compared."], "caution": "Some of these results are doubtful; see the notes after them.", "values": {"formation_energy_eV_per_atom": -1.069, "energy_above_hull_meV_per_atom": 0, "cohesive_energy_eV_per_atom": 5.37, "band_gap_eV": 0.0, "states_at_fermi_level_per_eV_per_atom": 0.5, "unenhanced_sommerfeld_coefficient_mJ_per_K2_per_mol_of_atoms": 1.17, "density_g_per_cm3": 11.41, "volume_Å3_per_atom": 19.51, "magnetic_order": "none", "formation_energy_with_spin_orbit_eV_per_atom": -1.05, "band_gap_with_spin_orbit_eV": 0.0, "states_at_fermi_level_with_spin_orbit_per_eV_per_atom": 0.52, "dimensions_of_bonding": 3, "is_polar": false, "nearest_neighbours_Å": {"Pt–Ga": 2.5, "Pt–Ge": 2.54, "La–Ga": 3.31}, "neighbours": {"La": "6 Ga (2 at 3.31 and 4 at 3.36 Å), 2 Ge at 3.31 Å and 8 Pt (4 at 3.33 and 4 at 3.39 Å)", "Pt1 and Pt2": "4 Ga at 2.54 Å, 4 Pt at 3.10 Å and 4 La at 3.39 Å [distorted cuboctahedron]", "Pt3": "3 Ga (1 at 2.50 and 2 at 2.54 Å), 2 Ge at 2.54 Å and 4 La at 3.33 Å", "Ga1": "4 Pt at 2.54 Å, 4 Ge at 3.10 Å and 4 La at 3.31 Å", "Ga2": "5 Pt (1 at 2.50 and 4 at 2.54 Å) and 4 La at 3.36 Å", "Ge": "4 Pt at 2.54 Å, 4 Ga at 3.10 Å and 4 La at 3.31 Å"}, "lowest_mixture_of_other_formulas": [{"formula": "LaPt2Ga2", "space_group": "P4/nmm", "share_of_atoms": 0.5, "formation_energy_eV_per_atom": -1.074, "structure_is_by_analogy": true}, {"formula": "LaPt2GaGe", "space_group": "P4/nmm", "share_of_atoms": 0.5, "formation_energy_eV_per_atom": -1.061, "structure_is_from": "OQMD"}], "energy_above_that_mixture_meV_per_atom": -2}, "structure": {"cell": {"a": 4.39, "c": 10.123}, "sites": [["La", "2g", 0, 0.5, 0.2546], ["Pt", "1a", 0, 0, 0], ["Pt", "1b", 0.5, 0.5, 0], ["Pt", "2g", 0, 0.5, 0.6261], ["Ga", "1c", 0.5, 0.5, 0.5], ["Ga", "2g", 0, 0.5, 0.8731], ["Ge", "1d", 0, 0, 0.5]], "relaxed_in": "r²SCAN", "before_relaxation": {"source": "a calculated one from the Alexandria database", "space_group": "P-4m2", "cell": {"a": 4.395, "c": 10.291}, "sites": [["La", "2g", 0, 0.5, 0.2548], ["Pt", "1a", 0, 0, 0], ["Pt", "1b", 0.5, 0.5, 0], ["Pt", "2g", 0, 0.5, 0.6279], ["Ga", "1c", 0.5, 0.5, 0.5], ["Ga", "2g", 0, 0.5, 0.8724], ["Ge", "1d", 0, 0, 0.5]]}}, "notes_on_the_results": {"notes": ["In a separate calculation of its elastic constants at 0 K, a strain lowered the structure's energy, so it came out mechanically unstable. These values are for it undistorted.", "The relaxed crystal is itself among the listed phases, one from Alexandria.", "No lower state came from starting with parallel or opposed spins."]}, "run_times": {"relaxation_and_ground_state": ["The learned potential PET-MAD, first guess at the structure, which DFT may not use (10 atoms): 14 s on 4 vCPUs (AMD EPYC).", "Our DFT code, r²SCAN single point, 9 runs (10 atoms): from 12 s (196 k-points, light settings) to 26 s (432 k-points) on 4 vCPUs (AMD EPYC), summing to 2.9 min.", "Our DFT code, r²SCAN single point, 3 runs (20 atoms, spin-polarised, light settings): from 20 s (98 k-points) to 36 s (128 k-points) on 16 vCPUs (AMD EPYC), summing to 81 s.", "Our DFT code, r²SCAN relaxation (10 atoms, 196 k-points, 6 steps): 30 s on 4 vCPUs (AMD EPYC).", "Our DFT code, r²SCAN single point with band energies (10 atoms, 256 k-points, bands at 115 k-points): 14 s on 16 vCPUs (AMD EPYC).", "Our DFT code, r²SCAN single point with density of states (10 atoms, 147 k-points, 1,176-point k-mesh for the density of states): 18 s on 16 vCPUs (AMD EPYC).", "Our DFT code, r²SCAN+SOC single point with density of states (10 atoms, 147 k-points, 1,176-point k-mesh for the density of states): 49 s on 16 vCPUs (AMD EPYC).", "Together these used 58 vCPU-minutes."]}}